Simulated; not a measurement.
{"formula": "CaLa3Ti4O12", "space_group": "Pm", "property": "Bader charges", "method": {"name": "r²SCAN+U (U = 1.4 eV on Ti), with Bader's analysis of the density", "program": "our DFT code", "known_error": "In our tests on over 100 crystals, our DFT code's and VASP's mean charges of an element differed by 0.01 e in the median, and by about 0.3 e at most, in perchlorates, where our DFT code's match a calculation with all the electrons."}, "notes": ["Sites are numbered by element in the order of the structure's list, and are given only where an element's atoms differ by 0.05 e or more.", "A Bader charge is not an oxidation state: in a salt it's usually smaller, and in an alloy it also counts how the atoms share the space.", "Our own script averages the atoms' charges, and gives any maximum of the density on a bond between two like atoms of a non-metal or metalloid to those atoms.", "The remaining notes are on the crystal's structure and ground state.", "r²SCAN+U can choose the wrong magnetic order, or give one to a crystal that really has none.", "A U can give moments to a compound with one d electron that really has none, as it does the metal SrVO₃, and VO₂, whose ions really pair."], "structure": {"cell": {"a": 5.592, "b": 7.818, "c": 5.597, "beta": 90.84}, "sites": [["Ca", "1a", 0.0081, 0, 0.0062], ["La", "1a", 0.489, 0, 0.5035], ["La", "1b", 0.4983, 0.5, 0.4173], ["La", "1b", 0.9847, 0.5, 0.9208], ["Ti", "2c", 0.4943, 0.2453, 0.9602], ["Ti", "2c", 0.9935, 0.2445, 0.4598], ["O", "1a", 0.5824, 0, 0.9581], ["O", "1a", 0.92, 0, 0.43], ["O", "1b", 0.071, 0.5, 0.48], ["O", "1b", 0.4185, 0.5, 0.9604], ["O", "2c", 0.1968, 0.2042, 0.7459], ["O", "2c", 0.2834, 0.2123, 0.2528], ["O", "2c", 0.7063, 0.2905, 0.6684], ["O", "2c", 0.786, 0.2957, 0.1793]], "relaxed_in": "r²SCAN+U (U = 1.4 eV on Ti)", "starting_structure": "a guess, made by putting other elements into another crystal's structure, and relaxing or resizing it with learned potentials"}, "values": {"mean_charges_e": {"Ca": 1.61, "La": 2.12, "Ti": 2.13, "O": -1.38}, "charges_of_unlike_sites_e": {"Ti1": 2.06, "Ti2": 2.2}, "mean_basin_volumes_Å3": {"Ca": 11.9, "La": 17.4, "Ti": 7.4, "O": 12.6}}, "ground_state": {"method": "r²SCAN+U", "program": "our DFT code", "energy_above_hull_meV_per_atom": 4, "magnetic_order": "antiferromagnetic"}, "run_times": {"this_property": ["Our DFT code, r²SCAN+U single point with Bader charges (40 atoms, 200 k-points, spin-polarised): 5.1 min on 16 vCPUs (AMD EPYC)."]}}